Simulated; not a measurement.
{"formula": "La2Cr2Si2N", "space_group": "C2/m", "property": "electric field gradients and quadrupole couplings", "method": {"name": "r²SCAN", "program": "dft", "known_error": "In our tests on 74 crystals, none a known magnet or with a U, 83 quadrupole couplings lay typically 10% from the measured ones, but small ones can be far off, and in four salts with nearly degenerate d orbitals Fe's Mössbauer splittings were mostly 1.6 to 3 times too large."}, "notes": ["The gradients are for atoms at rest. Vzz is the tensor's principal value of largest size. A coupling is the size of eQVzz/h, for the isotope's tabulated quadrupole moment Q (Stone, IAEA, INDC(NDS)-0833, 2021).", "The gradients are those of the magnetic state, whose order, uneven filling of the orbitals or slight distortion can give a site a gradient or an asymmetry that the structure's symmetry forbids. Where it makes a site's atoms differ, the largest is given. An NQR line leaves out the hyperfine field of that order, which would split it.", "The remaining notes are on the crystal's structure and ground state.", "r²SCAN can give a metal moments that are too large, or that the real one lacks, and can choose the wrong order."], "caution": "Some of these results are doubtful; see the notes after them.", "structure": {"cell": {"a": 11.324, "b": 3.976, "c": 7.393, "beta": 128.48}, "sites": [["La", "4i", 0.4319, 0, 0.7133], ["Cr", "4i", 0.2021, 0, 0.0799], ["Si", "4i", 0.137, 0, 0.681], ["N", "2a", 0, 0, 0]], "relaxed_in": "r²SCAN", "starting_structure": "a guess, made by putting other elements into a known structure and scaling its cell"}, "values": {"sites": {"La": {"Vzz_1e21_V_per_m2": 5.53, "asymmetry": 0.71, "isotope": "139La", "quadrupole_coupling_size_MHz": 27.5, "highest_NQR_line_MHz": 5.59}, "Cr": {"Vzz_1e21_V_per_m2": -2.9, "asymmetry": 0.76, "isotope": "53Cr", "quadrupole_coupling_size_MHz": 10.5, "highest_NQR_line_MHz": 5.74}, "Si": {"Vzz_1e21_V_per_m2": 3.39, "asymmetry": 0.27}, "N": {"Vzz_1e21_V_per_m2": -0.55, "asymmetry": 0.58, "Vzz_axis": "along a (towards a neighbouring Cr)", "isotope": "14N", "quadrupole_coupling_size_MHz": 0.272, "highest_NQR_line_MHz": 0.244}}}, "ground_state": {"method": "r²SCAN", "program": "dft", "energy_above_hull_meV_per_atom": 34, "magnetic_order": "antiferromagnetic"}, "notes_on_the_results": {"notes": ["By Löwdin's projections, N's p orbital along the axis of Vzz holds 1.42 electrons, and the two across it 1.38 each on average. These counts move charge from anions to cations, so they compare only between sites with like neighbours, and to about 0.03 electron. In our tests an imbalance of under 0.2 electron followed the gradient poorly.", "At La, Cr and Si, a coarser mesh of k-points may change the gradient by up to a quarter, or by 0.04 × 10²¹ V/m² where it is small.", "The remaining notes are on the crystal's structure and ground state.", "The crystal's relaxation moved far from the starting structure."]}, "run_times": {"this_property": ["r²SCAN single point with electric field gradients, 2 runs (7 atoms, spin-polarised): 1.7 min (1,536 k-points) and 3.1 min (3,300 k-points) on 16 vCPUs (AMD EPYC).", "r²SCAN single point (7 atoms, 756 k-points, spin-polarised): 66 s on 16 vCPUs (AMD EPYC).", "Together these used 94 vCPU-minutes."]}}